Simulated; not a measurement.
{"formula": "Zr2Pd3Pt4", "space_group": "C2/m", "property": "orbital make-up of the electronic states", "method": {"name": "r²SCAN, with Löwdin's projections of the states", "program": "our DFT code", "known_error": "In our tests on 61 crystals, our DFT code and VASP agreed within 0.05 eV on a centre and 1 point on a share nine times in ten, but another choice of orbitals often changes a share by 10 to 60% of itself, and typically moves a centre by 0.1 eV, or by 0.3 for an early metal's d and 0.7 for a metal's p."}, "notes": ["Our DFT code projects the states on free atoms' orbitals, made orthogonal by Löwdin's method, and our own script averages over energy, so counts and shares are approximate.", "A shell's centre is the mean energy of the middle 80% of its filled states, over all its element's atoms, and its marks are the means around their 10% and 90% points. Its count includes its share of the bonds, so a formally empty shell has one too.", "Energies are from the Fermi level, and states are counted down to −12 eV, or −17 for Zr 4d. A shell may have gaps between its marks, so its centre is a mean and needn't be a level. Weight in a distant band can pull a mark far out, and the centre too.", "Densities of states are of both spins, and are converged to about 5%, except beside narrow peaks and in dips. Those at the Fermi level are averaged over about 0.1 eV, so beside a steep edge they take in its tail.", "The rest of the states lies in shells that aren't named, such as most elements' outer s, or in no orbital, as between the atoms. Most metals' empty p shells aren't projected on, so their neighbours' counts and shares take in part of that weight.", "These states are calculated without spin–orbit coupling, which would split Pt 5d."], "structure": {"cell": {"a": 9.049, "b": 4.028, "c": 8.439, "beta": 108.86}, "sites": [["Zr", "4i", 0.3311, 0, 0.7761], ["Pd", "2a", 0, 0, 0], ["Pd", "4i", 0.3373, 0, 0.4495], ["Pt", "4i", 0.0009, 0, 0.6652], ["Pt", "4i", 0.3343, 0, 0.1085]], "relaxed_in": "r²SCAN", "starting_structure": "a calculated one from the Alexandria database"}, "values": {"filled_shells": {"Zr 4d": {"electrons_per_atom": 2.8, "centre_eV": -3.3, "lower_mark_eV": -5.7, "upper_mark_eV": -0.7}, "Pd 4d": {"electrons_per_atom": 9.3, "centre_eV": -3.08, "lower_mark_eV": -5.2, "upper_mark_eV": -1.1}, "Pt 5d": {"electrons_per_atom": 9.0, "centre_eV": -3.39, "lower_mark_eV": -5.4, "upper_mark_eV": -1.2}}, "states_at_the_fermi_level_per_eV_per_atom": 0.54, "mean_states_per_eV_per_atom_in_ranges_from_the_fermi_level": {"−1.5 to 0 eV": 0.88, "−0.3 to 0 eV": 0.54, "0 to 0.3 eV": 0.58, "0 to 1.5 eV": 0.42}, "shares_at_the_fermi_level_percent": {"Pt 5d": 30, "Zr 4d": 28, "Pd 4d": 18, "the rest": 24}, "states_at_the_fermi_level_per_eV_per_atom_of_its_element": {"Zr 4d": 0.68, "Pd 4d": 0.29, "Pt 5d": 0.36}}, "ground_state": {"method": "r²SCAN", "program": "our DFT code", "energy_above_hull_meV_per_atom": 72, "magnetic_order": "none"}, "notes_on_the_results": {"notes": ["Within 1.5 eV of the Fermi level the density of states, per eV and atom and averaged over about 0.1 eV, is highest (1.19) at the lower end of that range. Within 1.5 eV of the Fermi level it is lowest (0.27) at +1.25 eV."]}, "run_times": {"this_property": ["Our DFT code, r²SCAN single point with density of states (9 atoms, 10×10×10 k-mesh, 19×19×19 k-mesh for the density of states): 3.2 min on 16 vCPUs (Intel Xeon)."]}}